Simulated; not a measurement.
{"formula": "Bi2Ge2O7", "space_group": "C2/m", "property": "dielectric response", "method": {"name": "r²SCAN perturbation theory, at 0 K", "program": "dft", "known_error": "In our tests of r²SCAN on salts of Pb or Bi, without spin–orbit coupling, the static permittivity was typically 17% from the measured one and up to 68% (12 crystals), and no electronic permittivity under 10 was compared with a measurement."}, "notes": ["The indices and the reflectance, at normal incidence, hold well below the gap and above the vibrations, and the polarisability is by Clausius and Mossotti's relation. A single permittivity is a mean over directions, and the single index and the reflectance follow from the mean electronic permittivity. The principal indices are listed lowest first, and the birefringence is their spread.", "Tensors have x along a and y in the plane of a and b, and a Born tensor is that of the atom at its site's listed position, with a row for each direction of the field. An element's sites are numbered in the structure's order.", "The listed frequencies are harmonic, at Γ and transverse, with each degenerate set given once. Stability away from Γ wasn't calculated.", "The remaining notes are on the crystal's structure and ground state.", "With spin–orbit coupling a gap in r²SCAN is usually too narrow, so it needn't be nearer the real one than the gap without."], "caution": "The crystal's structure or ground state is in some doubt; see the notes after the results.", "structure": {"cell": {"a": 7.324, "b": 9.102, "c": 4.935, "beta": 99.45}, "sites": [["Bi", "4g", 0, 0.2992, 0], ["Ge", "4i", 0.2296, 0, 0.4336], ["O", "2c", 0, 0, 0.5], ["O", "4i", 0.3816, 0, 0.7513], ["O", "8j", 0.2614, 0.1588, 0.2494]], "relaxed_in": "r²SCAN", "starting_structure": "a calculated one, made by putting other elements into a structure from the Materials Project or the Crystallography Open Database and relaxing it with the learned potential PET-OMat"}, "values": {"static_permittivity": 20.3, "electronic_permittivity": 4.36, "ionic_permittivity": 15.9, "refractive_index": 2.09, "principal_refractive_indices": [2.021, 2.072, 2.166], "birefringence": 0.145, "reflectance_below_the_gap": 0.124, "electronic_polarisability_Å3_per_formula_unit": 20.5, "static_permittivity_tensor": [[30.0, 0, -1.9], [0, 15.1, 0], [-1.9, 0, 15.7]], "electronic_permittivity_tensor": [[4.69, 0, 0.02], [0, 4.29, 0], [0.02, 0, 4.09]], "born_charges_e": [{"site": "Bi", "mean": 4.49, "tensor": [[5.58, 0, -0.05], [0, 4.28, 0], [0.09, 0, 3.61]]}, {"site": "Ge", "mean": 3.83, "tensor": [[3.72, 0, 0.09], [0, 3.58, 0], [-0.13, 0, 4.2]]}, {"site": "O1", "mean": -2.4, "tensor": [[-4.24, 0, 0.69], [0, -1.39, 0], [0.81, 0, -1.59]]}, {"site": "O2", "mean": -2.48, "tensor": [[-1.75, 0, -1.04], [0, -2.79, 0], [-0.97, 0, -2.9]]}, {"site": "O3", "mean": -2.32, "tensor": [[-2.71, 0, 0.33], [0.39, -2.19, 1.02], [0.3, 1.01, -2.06]]}], "infrared_active_frequencies_cm-1": [65, 88, 116, 141, 173, 175, 262, 287, 336, 349, 487, 663, 717, 723, 909], "permittivity_that_each_adds": [2.48, 0.41, 4.42, 0.34, 2.03, 1.62, 1.17, 0.35, 1.07, 0.9, 0.07, 0.54, 0.19, 0.24, 0.08], "other_optical_frequencies_cm-1": [66, 109, 118, 155, 163, 176, 267, 288, 331, 344, 418, 419, 692, 711, 790], "highest_polar_longitudinal_frequency_cm-1": 946}, "ground_state": {"method": "r²SCAN", "program": "dft", "energy_above_hull_meV_per_atom": 48, "magnetic_order": "none"}, "notes_on_the_results": {"notes": ["Of the 15.9 that the ions add to the mean permittivity, 4.42 comes from the vibration at 116 cm⁻¹ (kinetic energy 35% Bi, 34% Ge and 31% O), 2.48 from that at 65 cm⁻¹ (81% O and 11% Ge) and 2.03 from that at 173 cm⁻¹ (67% O and 26% Bi). The polar vibrations' mean frequency, weighted by what each adds and taken over inverse squares, is 118 cm⁻¹.", "The lowest optical vibration's kinetic energy is 81% O and 11% Ge, and the highest one's 96% O.", "The structure's symmetry forbids piezoelectricity.", "The remaining notes are on the crystal's structure and ground state.", "Learned potentials relaxed some other structures of this formula and put them higher, and DFT didn't calculate them, so one may still be lower.", "Without spin–orbit coupling, a wide gap in r²SCAN of an oxide of Bi is typically within about 10% of the measured edge of absorption."]}, "run_times": {"this_property": ["r²SCAN DFPT Γ-point phonons, permittivity and Born charges with their ground state (11 atoms, 96 k-points, further k-points of its own for the field's response): 31 s on 16 vCPUs (AMD EPYC).", "r²SCAN DFPT Γ-point phonons with their ground state (11 atoms, 384 k-points): 53 s on 16 vCPUs (AMD EPYC).", "Together these used 22 vCPU-minutes."]}}